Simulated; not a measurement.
{"formula": "C30H12F6N2O2S4", "space_group": "P-1", "property": "Bader charges", "method": {"name": "r²SCAN+rVV10, with Bader's analysis of the density", "program": "our DFT code", "known_error": "In our tests on over 100 crystals, our DFT code's and VASP's mean charges of an element differed by 0.01 e in the median, and by about 0.3 e at most, in perchlorates, where our DFT code's match a calculation with all the electrons."}, "notes": ["Sites are numbered by element in the order of the structure's list, and are given only where an element's atoms differ by 0.05 e or more.", "A Bader charge is not an oxidation state: in a salt it's usually smaller, and in an alloy it also counts how the atoms share the space.", "Our own script averages the atoms' charges, and gives any maximum of the density on a bond between two like atoms of a non-metal or metalloid to those atoms."], "caution": "The crystal's structure or ground state is in some doubt; see the notes after the results.", "structure": {"cell": {"a": 6.393, "b": 7.623, "c": 14.298, "alpha": 77.82, "beta": 81.25, "gamma": 65.77}, "sites": [["C", "2i", 0.0354, 0.1422, 0.2348], ["C", "2i", 0.0423, 0.2917, 0.54], ["C", "2i", 0.0415, 0.3228, 0.191], ["C", "2i", 0.0901, 0.5711, 0.8873], ["C", "2i", 0.0946, 0.9329, 0.8006], ["C", "2i", 0.1308, 0.589, 0.5302], ["C", "2i", 0.1675, 0.3949, 0.5647], ["C", "2i", 0.1812, 0.4044, 0.2237], ["C", "2i", 0.2183, 0.829, 0.8806], ["C", "2i", 0.2168, 0.648, 0.9236], ["C", "2i", 0.2654, 0.6548, 0.5712], ["C", "2i", 0.3333, 0.6152, 0.2266], ["C", "2i", 0.3439, 0.9172, 0.9234], ["C", "2i", 0.4047, 0.51, 0.6377], ["C", "2i", 0.4396, 0.4796, 0.3036], ["H", "2i", 0.0895, 0.4295, 0.9196], ["H", "2i", 0.0996, 0.072, 0.7663], ["H", "2i", 0.13, 0.0601, 0.2974], ["H", "2i", 0.2537, 0.8038, 0.5558], ["H", "2i", 0.3107, 0.5688, 0.9864], ["H", "2i", 0.3612, 0.7483, 0.1993], ["O", "2i", 0.0752, 0.1213, 0.5742], ["N", "2i", 0.1909, 0.5732, 0.1833], ["S", "2i", 0.3557, 0.2864, 0.3192], ["S", "2i", 0.3703, 0.2928, 0.6473], ["F", "2i", 0.2046, 0.0398, 0.983], ["F", "2i", 0.4383, 0.0222, 0.8558], ["F", "2i", 0.4841, 0.2188, 0.025]], "relaxed_in": "r²SCAN+rVV10", "starting_structure": "a measured one from the Crystallography Open Database"}, "values": {"mean_charges_e": {"C": 0.22, "H": 0.1, "O": -1.17, "N": -1.26, "S": 0.3, "F": -0.68}, "charges_of_unlike_sites_e": {"C1": -0.02, "C2": 1.05, "C3": 0.01, "C4": -0.01, "C5": 0.0, "C6": 0.0, "C7": -0.26, "C8": 0.46, "C9": 0.0, "C10": 0.0, "C11": 0.02, "C12": 0.56, "C13": 1.83, "C14": -0.18, "C15": -0.2, "H1": 0.1, "H2": 0.09, "H3": 0.07, "H4": 0.15, "H5": 0.1, "H6": 0.11, "S1": 0.26, "S2": 0.34}, "mean_basin_volumes_Å3": {"C": 9.3, "H": 6.0, "O": 19.2, "N": 16.7, "S": 24.8, "F": 15.0}}, "ground_state": {"method": "r²SCAN+rVV10", "program": "our DFT code", "energy_above_hull_meV_per_atom": 289, "magnetic_order": "none"}, "notes_on_the_results": {"notes": ["The remaining notes are on the crystal's structure and ground state.", "In our tests on crystals of molecules, so narrow a gap in r²SCAN+rVV10 was typically 25 to 40% narrower than HSE06's, which may itself be too narrow."]}, "run_times": {"this_property": ["Our DFT code, r²SCAN+rVV10 single point with Bader charges (56 atoms, 72 k-points): 71 s on 16 vCPUs (Intel Xeon)."]}}